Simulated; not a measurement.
{"molecule": "CrS", "what": "The cross section and rate for the ionisation of chromium monosulfide by electrons, with its polarisability, in the gas", "formula": "CrS", "about": "Each species is calculated as one molecule in vacuum, in its lowest form found. Molecules are chosen to fill series, and some have never been made.", "series": ["The ions of MS, in the gas", "The ions of CrSₙ, in the gas"], "method": {"structure": "The lowest form found of the neutral, a quintet, from starts that the learned potential OrbMol-v2 proposed. It was relaxed in ωB97X-D3(BJ), in PySCF.", "cross_section": "The binary-encounter-Bethe (BEB) model of Kim and Rudd (Phys. Rev. A 50, 3954), a formula with no fitted constant, on the binding and kinetic energies of Hartree–Fock orbitals from PySCF 2.15.1. Those are in def2-TZVP. The level with the largest share (89%) of the orbital that ωB97X-D3(BJ)'s ion lacks is moved to ωB97M-V's vertical ionisation energy, as is any that lies above that, and the others keep Hartree–Fock's energies, which are often too deep. The rates depend strongly on those levels, so they're rougher than the peak. It's the total over all the ions that a collision gives, but leaves out excitation followed by autoionisation. Orbitals of like energies are listed together. Atoms beyond Ne have that basis uncontracted, and SBKJC core potentials, after Huo and Kim (Chem. Phys. Lett. 319, 576). Ionisation from those cores is left out.", "on_G₀W₀'s_levels": "The same sum, on ωB97X-D3(BJ)'s orbitals in that basis, with their binding energies from PySCF's G₀W₀ (density-fitted, by analytic continuation), and with no level moved. Each estimates a band of the photoelectron spectrum, without spin–orbit coupling, though beyond about 20 eV a real band often breaks up into satellites. Levels that DFT puts deeper than 40 eV only keep DFT's energies, and are marked so. A level's make-up is Löwdin's, in the free atoms' orbitals. Each spin has levels of its own, which only roughly stand for the ion's multiplets.", "dipole_and_polarisability": "ωB97M-V without its VV10 term, in PySCF, with all electrons in x2c-TZVPPall and diffuse functions. The polarisability is the electronic part alone, from the dipole in small static fields."}, "checks_against_measurements": ["On 1 measured peak cross section of a transition metal's compound, BEB on Hartree–Fock's levels is off by 0.30 Å² (2.0%), but that is too few to judge. BEB on G₀W₀'s levels is off by 9.7%.", "The rates, and the cross sections away from the peak, aren't checked.", "On 23 measured first photoelectron bands of transition metals' compounds (mostly closed shells), G₀W₀ is off by a mean of 0.25 eV (2.6%) and at most 0.7 eV, which passes the limit of 5% that was set beforehand. Their deeper levels aren't checked.", "On 16 measured polarisabilities (of hydrides, halides, three metallocenes and OsO4), ωB97M-V is off by a mean of 0.31 Å³ (3.6%), which passes the limit of 6% that was set beforehand, as do its trends. It had no case like this one, so this counts as unchecked."], "doubts": ["Some of these results are doubtful; see the notes after them."], "vertical_ionisation_energy_eV": {"ωB97M-V": 7.66, "PBE0-D3(BJ)": 7.71, "r²SCAN-D4": 7.74, "B2GP-PLYP-D3(BJ)": 7.6, "CCSD(T)": 7.62}, "Hartree–Fock_orbitals_[binding_eV,kinetic_eV,electrons]": [[7.7, 35.1, 1], [8.8, 27.2, 1, "moved to the ionisation energy"], [9.8, 18.2, 1], [10.7, 31.7, 1], [10.8, 22.7, 1], [11.6, 18.9, 1], [13.2, 141.6, 2], [13.8, 138.6, 1], [14.3, 134.4, 1], [21.8, 14.6, 1], [24.7, 13.4, 1], [53.8, 82.6, 2], [55.2, 81.8, 1], [65.5, 83.6, 3], [90.2, 45.2, 1], [99.6, 45.6, 1]], "BEB_cross_section_Å²": {"8 eV": 0.0768, "10 eV": 0.612, "12 eV": 1.44, "15 eV": 2.85, "20 eV": 4.66, "30 eV": 6.68, "50 eV": 7.92, "70 eV": 7.96, "100 eV": 7.52, "200 eV": 5.86, "500 eV": 3.47, "1000 eV": 2.12}, "its_peak": {"eV": 60, "Å²": 8.0}, "BEB_rate_coefficient_for_Maxwellian_electrons_m³_per_s": {"kT = 2 eV": {"value": 7.6e-16, "with_the_methods'_highest_and_lowest_ionisation_energies": [7.4e-16, 7.7e-16]}, "kT = 3 eV": {"value": 4.2e-15, "with_the_methods'_highest_and_lowest_ionisation_energies": [4.1e-15, 4.3e-15]}, "kT = 5 eV": {"value": 1.9e-14, "with_the_methods'_highest_and_lowest_ionisation_energies": [1.9e-14, 2e-14]}, "kT = 10 eV": {"value": 7.5e-14, "with_the_methods'_highest_and_lowest_ionisation_energies": [7.5e-14, 7.6e-14]}}, "on_G₀W₀'s_levels": {"G₀W₀_levels_[binding_eV,kinetic_eV,electrons,make-up]": [[7.5, 53.0, 1, "77% S 3p"], [8.2, 50.7, 1, "38% Cr 4s, 30% Cr 3d"], [8.8, 19.8, 1, "92% S 3p"], [9.0, 99.6, 1, "78% Cr 3d, 20% S 3p"], [9.1, 137.3, 2, "96% Cr 3d"], [9.6, 19.9, 1, "93% S 3p"], [9.7, 25.3, 1, "86% S 3p"], [9.9, 103.1, 1, "78% Cr 3d, 20% S 3p"], [10.0, 80.4, 1, "50% Cr 3d, 43% S 3p"], [18.9, 14.7, 1, "88% S 3s"], [19.7, 13.6, 1, "91% S 3s"], [49.0, 81.9, 3, "100% Cr 3p", "DFT's"], [54.2, 83.1, 3, "100% Cr 3p", "DFT's"], [79.1, 44.9, 1, "99% Cr 3s", "DFT's"], [84.0, 45.4, 1, "99% Cr 3s", "DFT's"]], "BEB_cross_section_Å²": {"8 eV": 0.0397, "10 eV": 0.667, "12 eV": 1.91, "15 eV": 3.52, "20 eV": 5.45, "30 eV": 7.75, "50 eV": 9.17, "70 eV": 9.31, "100 eV": 8.89, "200 eV": 7.05, "500 eV": 4.21, "1000 eV": 2.58}, "its_peak": {"eV": 64, "Å²": 9.33}, "BEB_rate_coefficient_for_Maxwellian_electrons_m³_per_s": {"kT = 2 eV": 8.8e-16, "kT = 3 eV": 5e-15, "kT = 5 eV": 2.3e-14, "kT = 10 eV": 8.9e-14}, "agreement": "Its first level, at 7.55 eV, is 1% below ωB97M-V's vertical ionisation energy without its spin–orbit shift. Its peak is 17% above that on Hartree–Fock's levels, and its rate at kT = 3 eV is 20% above theirs."}, "in_ωB97M-V": {"dipole_moment_D": 5.87, "mean_polarisability_Å³": 11.0}, "atoms_in_ωB97X-D3(BJ)_Å": "Cr 0.000 0.000 0.000; S -1.782 0.650 0.961", "notes_on_the_results": {"doubts": ["In ωB97M-V, CrS is a mixture of spins (⟨S²⟩ is 6.56, against 6.00 for a pure quintet), and no energy is corrected for that.", "In ωB97M-V, CrS⁺ at the neutral's structure is a mixture of spins (⟨S²⟩ is 4.93, against 3.75 for a pure quartet), and no energy is corrected for that."]}, "run_times": ["ωB97X-D3(BJ) relaxations of a neutral species, with its vibrations, and its single points in four functionals and with spin–orbit coupling, and its ions at that structure, its Hartree–Fock orbitals and its dipole in small fields, in PySCF (2 atoms): 217 s on 4 vCPUs (AMD EPYC).", "ωB97X-D3(BJ) single points of a neutral and its cation, with the neutral's Hartree–Fock orbitals and G0W0 levels, in PySCF (2 atoms): 27 s on 4 vCPUs (AMD EPYC)."]}